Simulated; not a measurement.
{"formula": "Y2Zr8O19", "space_group": "P-4m2", "property": "electronic permittivity and Born charges", "method": {"name": "HSE06 perturbation theory, with the ions held, on the structure from r²SCAN", "program": "dft", "known_error": "In our tests of HSE06 on 19 crystals without moments, the electronic permittivity was typically 2% from the measured one, and at worst 35% too low."}, "notes": ["The indices and the reflectance, at normal incidence, hold well below the gap and above the vibrations, and the polarisability is by Clausius and Mossotti's relation. A single permittivity is a mean over directions, and the single index and the reflectance follow from the mean electronic permittivity. The principal indices are listed lowest first, and the birefringence is their spread.", "Tensors have x along a and y in the plane of a and b, and a Born tensor is that of the atom at its site's listed position, with a row for each direction of the field. An element's sites are numbered in the structure's order.", "The remaining notes are on the crystal's structure and ground state.", "The gap in r²SCAN is typically 20 to 30% too narrow, by our tests."], "caution": "Some of these results are doubtful; see the notes after them.", "values": {"electronic_permittivity": 4.59, "refractive_index": 2.14, "principal_refractive_indices": [2.096, 2.165, 2.165], "birefringence": 0.068, "reflectance_below_the_gap": 0.132, "electronic_polarisability_Å3_per_formula_unit": 44.4, "electronic_permittivity_tensor": [[4.69, 0, 0], [0, 4.69, 0], [0, 0, 4.39]], "born_charges_e": [{"site": "Y", "mean": 3.83, "tensor": [[3.64, 0, 0], [0, 3.73, 0], [0, 0, 4.11]]}, {"site": "Zr1", "mean": 5.38, "tensor": [[5.98, 0, 0], [0, 5.19, 0], [0, 0, 4.98]]}, {"site": "Zr2", "mean": 5.36, "tensor": [[5.75, 0, 0], [0, 5.46, 0], [0, 0, 4.88]]}, {"site": "Zr3", "mean": 5.39, "tensor": [[5.68, 0, 0], [0, 5.62, 0], [0, 0, 4.86]]}, {"site": "Zr4", "mean": 5.37, "tensor": [[5.87, 0, 0], [0, 5.31, 0], [0, 0, 4.92]]}, {"site": "O1", "mean": -2.65, "tensor": [[-2.74, 0, 0], [0, -2.74, 0], [0, 0, -2.47]]}, {"site": "O2", "mean": -2.71, "tensor": [[-2.82, 0, 0], [0, -2.82, 0], [0, 0, -2.48]]}, {"site": "O3", "mean": -2.6, "tensor": [[-2.19, 0, 0], [0, -2.19, 0], [0, 0, -3.42]]}, {"site": "O4", "mean": -2.66, "tensor": [[-3.03, 0, 0], [0, -2.48, 0], [0, 0, -2.47]]}, {"site": "O5", "mean": -2.67, "tensor": [[-2.3, 0, 0], [0, -3.26, 0], [0, 0, -2.45]]}, {"site": "O6", "mean": -2.68, "tensor": [[-3.38, 0, 0], [0, -2.21, 0], [0, 0, -2.44]]}, {"site": "O7", "mean": -2.57, "tensor": [[-2.26, 0, 0], [0, -3.15, 0], [0, 0, -2.31]]}, {"site": "O8", "mean": -2.71, "tensor": [[-3.11, 0, 0], [0, -2.54, 0], [0, 0, -2.47]]}, {"site": "O9", "mean": -2.7, "tensor": [[-2.34, 0, 0], [0, -3.31, 0], [0, 0, -2.46]]}, {"site": "O10", "mean": -2.7, "tensor": [[-3.41, 0, 0], [0, -2.23, 0], [0, 0, -2.45]]}, {"site": "O11", "mean": -2.67, "tensor": [[-2.06, 0, 0], [0, -3.42, 0], [0, 0, -2.52]]}]}, "measured": ["Measured on Zr0.8Y0.2O1.9 (alloy, Fm-3m): refractive index 1.93 (film, visible range, approximate, packing density about 0.90, transmittance and reflectance fit)."], "structure": {"cell": {"a": 3.623, "c": 26.03}, "sites": [["Y", "2g", 0, 0.5, 0.4415], ["Zr", "2g", 0, 0.5, 0.0488], ["Zr", "2g", 0, 0.5, 0.2454], ["Zr", "2g", 0, 0.5, 0.6555], ["Zr", "2g", 0, 0.5, 0.8532], ["O", "1a", 0, 0, 0], ["O", "1b", 0.5, 0.5, 0], ["O", "1c", 0.5, 0.5, 0.5], ["O", "2e", 0, 0, 0.1017], ["O", "2e", 0, 0, 0.2028], ["O", "2e", 0, 0, 0.3031], ["O", "2e", 0, 0, 0.4022], ["O", "2f", 0.5, 0.5, 0.0942], ["O", "2f", 0.5, 0.5, 0.1898], ["O", "2f", 0.5, 0.5, 0.287], ["O", "2f", 0.5, 0.5, 0.3855]], "relaxed_in": "r²SCAN", "starting_structure": "a calculated one from the Alexandria database"}, "ground_state": {"method": "r²SCAN", "program": "dft", "energy_above_hull_meV_per_atom": 103, "magnetic_order": "none"}, "notes_on_the_results": {"notes": ["The structure's stability wasn't tested in HSE06. In r²SCAN a vibration at Γ is imaginary, at 54i cm⁻¹."]}, "run_times": {"this_property": ["HSE06 single point (29 atoms, 25 k-points): 29 s on 16 vCPUs (AMD EPYC).", "HSE06 DFPT permittivity and Born charges with their ground state (29 atoms, 25 k-points, further k-points of its own for the field's response): 1.7 min on 32 vCPUs (AMD EPYC).", "Together these used 62 vCPU-minutes."]}}